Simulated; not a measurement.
{"formula": "ZnIn2SnAs4", "space_group": "I-42m", "property": "surface energy and band edges", "of": {"face": "(1 0 1)", "termination": "half a plane of Zn, with As at 0.64 Å beneath it as cut"}, "method": {"name": "r²SCAN+rVV10 on a slab, with HSE06 for the band edges that are marked so", "program": "dft", "known_error": "In our tests on ten faces, ionisation energies were on average 0.4 eV off in HSE06 and 0.8 in r²SCAN, and up to 1.1 and 1.7 too low (MgO), and seven faces' affinities 0.3 and 0.4 eV off on average, and up to 0.9 and 1.2; the surface energy is untested."}, "notes": ["The band edges are the crystal's own, and leave out the face's states in the gap.", "The cut leaves half of one plane on each side, and a face that ends in a whole plane can have very different values.", "The cut breaks 5.0 In–As (2.62 Å) and 5.0 Zn–As (2.47 Å) bonds per nm², for the two new faces together.", "The slab is bare and stoichiometric. A learned potential (PET-OMat) chose its cut and starting positions, from which r²SCAN+rVV10 relaxed it, with its middle held. A reconstruction may have been missed.", "The remaining notes are on the crystal's structure and ground state.", "The ground state's two gaps alone don't show whether spin–orbit coupling has inverted the bands.", "With spin–orbit coupling a gap in r²SCAN+rVV10 is usually too narrow, unless the bands are inverted, so it needn't be nearer the real one than the gap without."], "caution": "Some of these results are doubtful; see the notes after them.", "structure": {"cell": {"a": 5.955, "c": 11.964}, "sites": [["Zn", "2a", 0, 0, 0], ["In", "4d", 0, 0.5, 0.25], ["Sn", "2b", 0, 0, 0.5], ["As", "8i", 0.2389, 0.2389, 0.1193]], "relaxed_in": "r²SCAN+rVV10", "starting_structure": "a calculated one from the Materials Project", "slab": {"atoms": 64, "thickness_A": 21.3, "surface_cell": {"a": 5.96, "b": 13.36, "gamma": 90.0}}}, "values": {"surface_energy_J_per_m2": 0.89, "ionisation_energy_eV": 5.0, "electron_affinity_eV": 4.78, "ionisation_energy_hse06_eV": 5.14, "electron_affinity_hse06_eV": 4.58, "gap_at_face_eV": 0.04, "filled_surface_states_above_valence_top_eV": 0.17, "tensile_surface_stress_averaged_over_directions_N_per_m": 0.2, "outer_atoms_move_out_from_slab_middle_A": {"Zn": -1.0}}, "ground_state": {"method": "r²SCAN+rVV10", "program": "dft", "energy_above_hull_meV_per_atom": 6, "magnetic_order": "none"}, "notes_on_the_results": {"notes": ["Relaxing moves Zn atoms by up to 1.1 Å, so the values are of a face that has rearranged, and may no longer end as it was cut.", "The values leave out spin–orbit coupling, which takes the crystal's gap from 0.21 to 0.11 eV, and can move both band edges. If it inverts the bands, the real face may have states that cross the gap.", "Another cut of this face gives 0.9 J/m², as the mean of its two sides.", "The remaining notes are on the crystal's structure and ground state.", "In r²SCAN+rVV10, a gap as narrow as this crystal's is often half the real one, or less."]}, "run_times": {"this_property": ["The learned potential PET-OMat, first guess at the structure, which DFT may not use (8 atoms): 11 s on 4 vCPUs (Intel Xeon).", "The learned potential PET-OMat, screening and relaxations of candidate slabs, 3 runs (at most 128 atoms): from 54 s (1 face) to 3.4 min (13 faces) on 16 vCPUs (Intel Xeon), summing to 5.2 min.", "r²SCAN+rVV10 single point, 24 runs: from 15 s (16 atoms, 96 k-points) to 4.8 min (64 atoms, 40 k-points, cell with vacuum) on 16 vCPUs (AMD EPYC), summing to 28 min.", "r²SCAN+rVV10 single point, 6 runs: from 13 s (8 atoms, 128 k-points) to 50 s (16 atoms, 105 k-points) on 4 vCPUs (AMD EPYC), summing to 2.8 min.", "r²SCAN+rVV10 relaxation in a fixed cell, 8 runs (cell with vacuum): from 21 s (24 atoms, 16 k-points, 4 steps) to 2.8 min (64 atoms, 8 k-points, 7 steps) on 16 vCPUs (AMD EPYC), summing to 10 min.", "r²SCAN+rVV10 single point with band energies, 4 runs (cell with vacuum): from 45 s (32 atoms, 25 k-points, bands at 28 k-points) to 3.6 min (64 atoms, 15 k-points, bands at 18 k-points) on 16 vCPUs (AMD EPYC), summing to 8.8 min.", "r²SCAN+rVV10 single point with band energies, 2 runs (8 atoms, bands at 1 k-point): 8 s (75 k-points) and 10 s (5×5×5 k-mesh) on 4 vCPUs (AMD EPYC).", "HSE06 single point (8 atoms, 75 k-points): 17 s on 16 vCPUs (AMD EPYC).", "HSE06 single point with band energies (8 atoms, 75 k-points, bands at 3 k-points): 46 s on 16 vCPUs (AMD EPYC).", "HSE06 single point, 2 runs (24 atoms, 9 k-points, cell with vacuum): 5.0 to 12 min each on 16 vCPUs (AMD EPYC).", "HSE06 single point, 2 runs (48 atoms, 6 k-points, cell with vacuum): 31 to 45 min each on 32 vCPUs (AMD EPYC).", "Together these used 59 vCPU-hours.", "These runs were for 6 cuts of its faces together."]}}